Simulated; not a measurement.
{"formula": "NaTl2CeI6", "space_group": "R3", "property": "magnetic ordering temperature, exchange couplings and magnons", "method": {"name": "r²SCAN+U (U = 1 eV on Ce) fit to collinear orders' energies, with a classical Monte Carlo", "program": "The DFT code and UppASD 6.0.2", "known_error": "Our tests had too few crystals with such spins to give its error."}, "notes": ["These values belong to the calculated collinear order, which may well not be the real one, and another order would have others.", "The couplings are from the energies of collinear orders, with the relaxed crystal held. 10 runs were made, in cells of up to 40 atoms. The k-meshes have 6 to 16 points.", "The remaining notes are on the crystal's structure and ground state.", "In our tests on UO₂, CeO₂ and CeF₃, the gap in r²SCAN+U was about 1 to 3 eV too narrow (against the measured gaps in Chen and Kaltsoyannis, J. Phys. Chem. C 126, 11426, 2022; Lukens et al., Chemical Science, 2023; and Itoh et al., Journal of Luminescence, 2009).", "r²SCAN+U can choose the wrong magnetic order, or give one to a crystal that really has none."], "caution": "Some of these results are doubtful; see the notes after them.", "values": {"curie_temperature_K": null}, "structure": {"cell": {"a": 8.524, "c": 21.623}, "sites": [["Na", "3a", 0, 0, 0], ["Tl", "3a", 0, 0, 0.2043], ["Tl", "3a", 0, 0, 0.7098], ["Ce", "3a", 0, 0, 0.5041], ["I", "9b", 0.004, 0.3987, 0.7587], ["I", "9b", 0.0182, 0.6201, 0.2598]], "relaxed_in": "r²SCAN+U (U = 1 eV on Ce)", "starting_structure": "a calculated one from the Alexandria database"}, "ground_state": {"method": "r²SCAN+U", "program": "dft", "energy_above_hull_meV_per_atom": 31, "magnetic_order": "ferromagnetic", "kind_of_order_is_decided_in_this_method": false}, "notes_on_the_results": {"notes": ["Because of the f moments of Ce, none of the figures below is given as a value.", "They are fitted to E = −Σ J e·e over pairs of unit vectors, so a positive J favours parallel spins. There are 2 couplings, out to 8.7 Å, which take in those of longer bonds. The fit misses the energies by 0.00 meV per spin, where those energies span 0.03 meV per spin. The spins are Ce 1.0 μB, by the orders' net moments. Spin–orbit coupling is left out, and the functional describes the f moments of Ce badly, so what follows may be far from the truth.", "No coupling reaches 0.01 meV, so its spins are as good as free, and there are no values.", "The remaining notes are on the crystal's structure and ground state.", "The magnetic order is undecided, since the lowest states are too close to rank with confidence. The spins lie 8.5 Å or more apart and hardly couple, so they would be paramagnetic at all but the lowest temperatures."]}, "run_times": {"this_property": ["r²SCAN+U single point, 8 runs (spin-polarised): from 43 s (20 atoms, 12 k-points) to 4.9 min (40 atoms, 6 k-points) on 16 vCPUs (Intel Xeon), summing to 17 min.", "r²SCAN+U single point, 2 runs (20 atoms, 16 k-points, spin-polarised): 81 s to 1.9 min each on 4 vCPUs (Intel Xeon).", "Together these used 4.8 vCPU-hours."]}}